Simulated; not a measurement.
{"formula": "VSi2", "space_group": "P6_422", "property": "relaxed structure and ground state", "method": {"name": "rVV10", "program": "VASP 6.6.1", "in_general": "The crystal is relaxed with density functional theory in VASP, a plane-wave PAW code, using rVV10, a nonlocal van der Waals functional, with spin. DFT starts from a learned potential's guess (PET-MAD or PET-OMat) where that lies near the starting structure, and from the starting structure too where the guess goes far. A few collinear magnetic orders are tried wherever a moment survives, and the relaxation keeps the starting symmetry unless such an order lowers it. All this is at 0 K, for perfectly ordered crystals, without zero-point energy, spin–orbit coupling or a Hubbard U. VASP gives the energies, forces and stresses, and our own optimiser moves the atoms and the cell, with the stress corrected for the finite cutoff."}, "structure": {"cell": {"a": 4.576, "c": 6.382}, "sites": [["V", "3c", 0.5, 0, 0], ["Si", "6i", 0.1627, 0.3254, 0]], "relaxed_in": "rVV10", "starting_structure": "a measured one from the Crystallography Open Database", "before_relaxation": {"space_group": "P6_422", "cell": {"a": 4.573, "c": 6.374}, "sites": [["V", "3c", 0.5, 0, 0], ["Si", "6i", 0.1626, 0.3252, 0]]}}, "values": {"volume_Å3_per_atom": 12.86, "density_g_per_cm3": 4.61, "formation_energy_eV_per_atom": -0.344, "band_gap_eV": 0.0, "magnetic_order": "none"}, "measured": ["Measured at an unlisted temperature: a = 4.573 Å and c = 6.374 Å (Materials Research Society Symposia Proceedings 646 N4.3.1, 2001; COD 1532198). The relaxed volume is 0.3% larger. In the measured cell, the relaxed fractional coordinates put every atom within 0.01 Å of its measured place."], "notes_on_the_results": {"notes": ["Relaxed VSi₂: space group P6_422, 9 atoms in the primitive cell, 12.86 Å³ per atom, 4.61 g/cm³", "Neighbours: V has 10 Si (4 at 2.51, 4 at 2.63 and 2 at 2.67 Å) and 4 V at 3.12 Å. Si has 5 Si (2 at 2.49, 1 at 2.58 and 2 at 2.67 Å) and 5 V (2 at 2.51, 2 at 2.63 and 1 at 2.67 Å).", "Formation energy: −0.344 eV per atom, from bcc V (space group Im-3m) and Si (space group Fd-3m).", "Magnetism: no moments. No lower state came from starting with parallel or opposed spins.", "Band gap (rVV10): none, so it is a metal. The density of states at the Fermi level, averaged over about 0.1 eV, is 0.70 per eV per atom."]}, "run_times": {"this_calculation": ["VASP, rVV10 single point, 10 runs (9 atoms): from 17 s (294 k-points, light settings) to 2.2 min (245 k-points, spin-polarised, light settings) on 16 vCPUs, summing to 8.6 min.", "VASP, rVV10 single point, 4 runs (18 atoms, spin-polarised, light settings): from 63 s (147 k-points) to 3.6 min (144 k-points) on 32 vCPUs, summing to 7.9 min.", "The learned potential PET-OMat, finite-difference Hessian to precondition DFT's relaxation, 2 runs (9 atoms): 12 s each on 4 vCPUs (AMD EPYC).", "VASP, rVV10 relaxation, 2 runs (9 atoms): 3.2 min (245 k-points, 4 steps) and 4.0 min (567 k-points, 3 steps) on 16 vCPUs.", "VASP, rVV10 single point with band energies (9 atoms, 486 k-points, bands at 109 k-points): 83 s on 16 vCPUs (AMD EPYC).", "Together these used 8.8 vCPU-hours."]}}